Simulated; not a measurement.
{"step": "N2H4* + Br* → NH2NH* + HBr*", "face": "HfN(100)", "about": "Part of a network of reactions for the thermal atomic layer deposition of HfN on itself. The slab was cut from the crystal at rev-vdW-DF2's lattice (a = 4.529 Å), and is 6.9 Å thick, with its lowest 50% of atoms held and Hf and N outermost. In rev-vdW-DF2 it had the lowest surface energy of 6 endings with the film's own formula, of 6 low-index faces that aren't polar, each in its smallest cell. In rev-vdW-DF2's tests of this slab with Cl, CO and an adatom, a finer k-mesh than the energies' moved an energy of adsorption by up to 0.02 eV (1.1%), a wider cell (where the site was the same) by 0.01 eV (0.6%), and more held layers by 0.07 eV (3.0%), where the percentages are of those energies' mean size. Its low work function can bring the program's warning of density in the vacuum, but 7.5 Å more vacuum moved the energies of NH₃, NH₂ and Br by at most 0.001 eV (0.1% of their binding). Vibrations are taken on a rigid slab, so by the reduced mass the stretch of a bond to one of its N, other than H's, can be a quarter or more too low.", "method": "Plane-wave PAW DFT in our DFT code. rev-vdW-DF2 made the structures and vibrations, from starts that learned potentials proposed, and r²SCAN+rVV10, optB88-vdW and RPBE are single points on those structures. optB88-vdW is close kin to rev-vdW-DF2, so their agreement shows little, and RPBE has no dispersion, so it binds large fragments too weakly. A star marks what is adsorbed. Each fragment is alone in its cell on a clean face, where a film that grows is crowded and rough. Energies are electronic, with no zero-point energy unless they say so. The slab is Hf40N40, with its lowest 40 atoms held, in a cell of 1.03 nm² by 25 Å, with a dipole correction. Its k-mesh is 2×2 shifted for structures and 3×3 for energies, which are extrapolated from a Gaussian smearing of 0.2 eV. Each energy had a search for lower electronic states. rev-vdW-DF2's also tested for a magnet, and the other methods have spin only where it found one. Wavenumbers are with the slab held still, so by the reduced mass the stretch of a bond to one of its atoms is too low, by up to about half where that atom is much the lighter. Reactants and products are each at their lowest found, and apart, from runs that aren't among those timed here. Atoms count as bonded within 1.22 times the sum of their covalent radii plus 0.1 Å, and hollows of different stacking aren't told apart.", "search": "The learned potential PET-MAD began 36 scans and 80 guesses with the bonds half made, and refined the lowest, which it also tried at 24 other places. Another learned potential climbed from 32 copies of the lowest tops. DFT tried 1 of the lowest paths, and a lower one may exist. Moves between sites and conformers are taken to be faster than the step. One calculator jumped between all these structures, which is the likely cause of any warning on its trajectory's energy.", "known_errors": ["Against 15 barriers of small molecules on Ru, Rh, Ir and NiAl, derived from measurements (three are those of functionals that match molecular beams, one of them RPBE), the mean absolute error was 0.41 eV (46% of the mean size) in rev-vdW-DF2, 0.50 (55%) in r²SCAN+rVV10, 0.35 (39%) in optB88-vdW and 0.16 (18%) in RPBE. On average rev-vdW-DF2 put the 7 from the gas 0.56 eV (77%) too low, the 5 splittings on the surface 0.29 eV (31%) too low and the 3 recombinations 0.28 eV (22%) too high. In rev-vdW-DF2, 29 differences between them of over 0.2 eV (0.87 on average) were 58% off, and 86% had the right sign. So rev-vdW-DF2 missed our pass mark (0.2 eV and 25%, with differences under 50% off and 85% right in sign). RPBE met it. Trends between faces are barely tested. No measured case had a halogen, a precursor or a large ligand, or was on Mo or a silicide.", "A random 162 steps were searched again on PET-MAD alone, about three times as hard and from another seed. In rev-vdW-DF2 its top was over 0.1 eV lower (about 14% of a typical barrier) in 24, and that much higher in 11. Only 10 of the lower ones were converged saddles that lead to the products, and those were at most 0.5 eV lower.", "As a test of the program alone, VASP made r²SCAN+rVV10 single points on the same structures for 1099 steps of smaller fragments without spin. Its barriers differed from our DFT code's by a mean 0.004 eV (0.6% of their mean size), and by at most 0.03."], "outcome": "On the lowest proposed path DFT couldn't converge this step's saddle, so the barrier is only an estimate, which may be too high or too low. The top is no stationary point: DFT relaxed it with its reacting coordinates held where PET-MAD's path was highest, and with springs on any other bond within the adsorbate that was about to part. ", "in_rev-vdW-DF2": {"apart": {"N2H4*": "N to 1 Hf (×2)", "Br*": "Br to 1 Hf", "NH2NH*": "N to 1 Hf (×2)"}, "at_the_top": {"bonds_to_the_slab_Å": {"N1–Hf(s)": [2.46], "N4–Hf(s)": [2.14], "Br7–Hf(s)": [2.92]}, "own_bonds_Å": {"N1–H2": 1.03, "N1–H3": 1.03, "N1–N4": 1.46, "N4–H5": 1.02, "H6–Br7": 1.48}, "bader_charge_e": -0.89, "bader_charges_e": {"N1": -0.75, "H2": 0.33, "H3": 0.34, "N4": -0.86, "H5": 0.32, "H6": 0.02, "Br7": -0.29}, "work_function_eV": {"clean": 2.87, "with_it": 2.86}, "d_band_centre_of_the_bonded_atoms_when_clean_eV": 1.44, "largest_move_of_a_slab_atom_Å": 0.21, "wavenumbers_cm-1": "460i 257i 41 50 98 125 175 203 324 336 473 543 900 1114 1197 1354 1558 1679 3212 3294 3379", "structure_Å": "N1 0.00 0.00 2.19; H2 -0.51 0.82 2.56; H3 -0.13 -0.75 2.88; N4 1.41 0.32 2.08; H5 1.74 0.73 2.96; H6 2.78 3.85 2.38; Br7 1.36 3.78 2.80; Hf(s) -0.94 -0.40 -0.04; Hf(s) 2.08 0.60 0.07; Hf(s) 1.05 3.66 -0.10"}}, "notes": ["HBr* has no energy, as it relaxed to Br* + H*."], "doubts": ["Some of these results are doubtful; see the notes after them."], "notes_on_the_results": {"doubts": ["No minimum was found for HBr on this face, so the barrier leaves out the products. With HBr as a gas they lie 2.23 eV above the reactants in rev-vdW-DF2, and 0.54 eV above this top, so freeing it takes at least that much more."]}, "run_times": ["a search for a fragment's poses with the learned potential PET-MAD (86 atoms): 114 s on 16 vCPUs (Intel Xeon).", "a search for a step's saddles with the learned potential PET-MAD (87 atoms): 1,967 s on 16 vCPUs (AMD EPYC).", "rev-vdW-DF2 search for a saddle and its ends in our DFT code, with the learned potential PET-MAD choosing the steps (87 atoms): 1,794 s on 16 vCPUs (Intel Xeon).", "rev-vdW-DF2 relaxation of a slab in our DFT code (80 atoms): 41 s on 16 vCPUs (AMD EPYC).", "rev-vdW-DF2 single point on a slab in our DFT code, with a search for lower electronic states, 3 runs (80 to 87 atoms): 50 to 2,241 s each on 16 vCPUs (AMD EPYC, Intel Xeon).", "r²SCAN+rVV10 single point on a slab in our DFT code, with a search for lower electronic states, 2 runs (80 to 87 atoms): 185 to 648 s each on 16 vCPUs (AMD EPYC, Intel Xeon).", "optB88-vdW single point on a slab in our DFT code, with a search for lower electronic states, 2 runs (80 to 87 atoms): 68 to 161 s each on 16 vCPUs (AMD EPYC, Intel Xeon).", "RPBE single point on a slab in our DFT code, with a search for lower electronic states, 2 runs (80 to 87 atoms): 60 to 77 s each on 16 vCPUs (AMD EPYC).", "searches for saddles and their ends with a learned potential, and not DFT (87 atoms): 51 s on one shared H100.", "rev-vdW-DF2 force constants of an adsorbate by finite differences in our DFT code, 2 runs (87 atoms): 430 to 550 s each on 16 vCPUs (AMD EPYC)."]}